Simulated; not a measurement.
{"formula": "MgZrCl6", "space_group": "P-31c", "property": "Bader charges", "method": {"name": "r²SCAN+rVV10, with Bader's analysis of the density", "program": "our DFT code", "known_error": "In our tests on over 100 crystals, our DFT code's and VASP's mean charges of an element differed by 0.01 e in the median, and by about 0.3 e at most, in perchlorates, where our DFT code's match a calculation with all the electrons."}, "notes": ["A Bader charge is not an oxidation state: in a salt it's usually smaller, and in an alloy it also counts how the atoms share the space.", "Our own script averages the atoms' charges, and gives any maximum of the density on a bond between two like atoms of a non-metal or metalloid to those atoms.", "The remaining notes are on the crystal's structure and ground state.", "The gap of a halide in r²SCAN+rVV10 is typically 25 to 35% too narrow, by our tests."], "structure": {"cell": {"a": 6.328, "c": 11.719}, "sites": [["Mg", "2a", 0, 0, 0.25], ["Zr", "2c", "1/3", "2/3", 0.25], ["Cl", "12i", 0.0228, 0.3358, 0.1294]], "relaxed_in": "r²SCAN+rVV10", "starting_structure": "a calculated one, made by putting other elements into a structure from the Materials Project or the Crystallography Open Database and relaxing it with the learned potential PET-OMat"}, "values": {"mean_charges_e": {"Mg": 1.74, "Zr": 2.46, "Cl": -0.7}, "mean_basin_volumes_Å3": {"Mg": 5.4, "Zr": 11.6, "Cl": 30.9}}, "ground_state": {"method": "r²SCAN+rVV10", "program": "our DFT code", "energy_above_hull_meV_per_atom": 0, "magnetic_order": "none"}, "run_times": {"this_property": ["Our DFT code, r²SCAN+rVV10 single point with Bader charges (16 atoms, 144 k-points): 14 s on 16 vCPUs (Intel Xeon)."]}}